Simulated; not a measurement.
{"series": "Capture at the levels of C_Si–O_i in α-quartz SiO₂", "what_changes": "the charge", "about": "These values are gathered from the members' own records, and the series may have further members that aren't given here. A pair of members is compared in the methods that have both. The methods disagree on it if two put it in opposite orders, each by more than any stated margin, and it's otherwise too close to tell if one is within that margin. Signs are counted likewise. A percentage is null where the mean size is within the margin. Agreement between methods doesn't show that they're right.", "quantities": [{"quantity": "the level above the valence band, in eV", "methods_and_checks": ["DFT, in supercells of 120 to 224 sites, with the screened hybrid HSE06, r²SCAN with 1/ε∞ of exact exchange (DD-r²SCAN), the middle-range hybrid HISS and plain r²SCAN. Each has its own band edges and its own curves, along the line between the two charges' minima. A small v is a vacancy. HSE06's levels passed their lab check, missing 55 measured ones, mostly in Si, Ge and GaN, by 0.13 eV on average (10% of the gap), while HISS's and r²SCAN's failed it. HSE06's differences within a host missed by 0.14 eV, nearly their own mean size, its only three in oxides were about 0.4 eV too shallow, and no gate oxide or silicon nitride was checked."], "members": [{"member": "(+2/+1)", "note": "Its own record has further notes. It's outside the gap in r²SCAN. The search for starts, in HSE06 or r²SCAN, met a state well under its own lowest C_Si–O_i(+2), at this charge or another, in which the host had rearranged further or another defect had formed. That state wasn't taken as a start.", "HSE06": 0.65, "DD-r²SCAN": 2.21, "HISS": 1.16, "r²SCAN": -0.15}, {"member": "(-1/-2)", "note": "-1 is never the stable charge. Its own record has further notes.", "HSE06": 4.67, "DD-r²SCAN": 6.63, "HISS": 5.4, "r²SCAN": 3.87}], "agreement": {"margin": 0.03, "all methods": {"on_each_member's_sign": {"agree": 1, "disagree": 1}, "on_each_pair's_order": {"agree": 1, "disagree": 0}}, "DD-r²SCAN against HSE06": {"on_each_member's_sign": {"agree": 2, "disagree": 0}, "on_each_pair's_order": {"agree": 1, "disagree": 0}, "mean_difference": 1.76, "mean_absolute_difference_as_percent_of_the_mean_size": 66.2, "mean_absolute_difference_in_changes_between_members_as_percent_of_their_mean_size": 10.0}, "HISS against HSE06": {"on_each_member's_sign": {"agree": 2, "disagree": 0}, "on_each_pair's_order": {"agree": 1, "disagree": 0}, "mean_difference": 0.62, "mean_absolute_difference_as_percent_of_the_mean_size": 23.3, "mean_absolute_difference_in_changes_between_members_as_percent_of_their_mean_size": 5.5}, "r²SCAN against HSE06": {"on_each_member's_sign": {"agree": 1, "disagree": 1}, "on_each_pair's_order": {"agree": 1, "disagree": 0}, "mean_difference": -0.8, "mean_absolute_difference_as_percent_of_the_mean_size": 30.1, "mean_absolute_difference_in_changes_between_members_as_percent_of_their_mean_size": 0.0}}}, {"quantity": "the mean of the two charges' relaxation energies, in eV", "methods_and_checks": ["DFT, in supercells of 120 to 224 sites, with the screened hybrid HSE06, r²SCAN with 1/ε∞ of exact exchange (DD-r²SCAN), the middle-range hybrid HISS and plain r²SCAN. Each has its own band edges and its own curves, along the line between the two charges' minima. A small v is a vacancy. These missed their lab check: 20 in HSE06, mostly in GaN, were too large by 0.17 eV on average (53% of their mean), as an offset and not a factor, though changes within a host were good to 28%."], "members": [{"member": "(+2/+1)", "note": "Its own record has further notes. HSE06's and r²SCAN's rest on an extended curve.", "HSE06": 1.71, "DD-r²SCAN": 1.92, "HISS": 1.87, "r²SCAN": 1.37}, {"member": "(-1/-2)", "note": "-1 is never the stable charge. Its own record has further notes.", "HSE06": 2.47, "DD-r²SCAN": 2.74, "HISS": 2.67, "r²SCAN": 2.22}], "agreement": {"margin": 0.03, "all methods": {"on_each_member's_sign": {"agree": 2, "disagree": 0}, "on_each_pair's_order": {"agree": 1, "disagree": 0}}, "DD-r²SCAN against HSE06": {"on_each_member's_sign": {"agree": 2, "disagree": 0}, "on_each_pair's_order": {"agree": 1, "disagree": 0}, "mean_difference": 0.24, "mean_absolute_difference_as_percent_of_the_mean_size": 11.5, "mean_absolute_difference_in_changes_between_members_as_percent_of_their_mean_size": 7.9}, "HISS against HSE06": {"on_each_member's_sign": {"agree": 2, "disagree": 0}, "on_each_pair's_order": {"agree": 1, "disagree": 0}, "mean_difference": 0.18, "mean_absolute_difference_as_percent_of_the_mean_size": 8.6, "mean_absolute_difference_in_changes_between_members_as_percent_of_their_mean_size": 5.3}, "r²SCAN against HSE06": {"on_each_member's_sign": {"agree": 2, "disagree": 0}, "on_each_pair's_order": {"agree": 1, "disagree": 0}, "mean_difference": -0.295, "mean_absolute_difference_as_percent_of_the_mean_size": 14.1, "mean_absolute_difference_in_changes_between_members_as_percent_of_their_mean_size": 11.8}}}]}